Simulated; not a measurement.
{"formula": "Y3Pt8Cu", "space_group": "R3m", "property": "optical response and colour of a metal", "method": {"name": "r²SCAN", "program": "dft", "known_error": "In our tests on 21 metals, its reflectance near 633 nm missed the measured one by 4 percentage points in the median, but by 19 to 28 in copper, TiN and AuAl₂, and in an earlier test by 38 in VN."}, "notes": ["The spectrum is that of independent particles, without local fields or spin–orbit coupling. The free electrons' damping isn't calculated, but taken as 0.1 eV. The transitions between bands are smeared by 0.1 eV, and their lifetimes, which would smooth peaks and dips, are left out.", "A reflectance is a flat surface's at normal incidence, and the colour is that of its mirror reflection in daylight. They and ε are means over polarisations. The film is free-standing and has that mean ε, and the sunlight is AM1.5G. The sphere is far smaller than the wavelength, and a value for a range is a mean over photon energy. The dip is the lowest clear local minimum from 390 to 750 nm, and its place is only rough.", "The lowest plasmon is taken as the first energy at which ε₁ rises through zero with an ε₂ under 2, or under 5 if that zero is sharp."], "values": {"unscreened_plasma_energy_of_free_electrons_eV": 4.01, "least_unscreened_plasma_energy_over_polarisations_eV": 3.96, "polarisation_of_plasmon_and_onset": "none, as they are those of the mean ε", "lowest_plasmon_eV": null, "interband_onset_eV": null, "reflectance_percent": {"450 nm": 59, "550 nm": 59, "633 nm": 54, "650 nm": 53}, "permittivity_at_633_nm": {"ε1": 5.2, "ε2": 24}, "dip_in_reflectance": {"wavelength_nm": 720, "reflectance_percent": 52}, "interband_ε2": {"0.5 eV": 76, "0.75 eV": 53, "1 eV": 39, "1.25 eV": 27, "1.5 eV": 20, "2 eV": 25, "3 eV": 12, "5 eV": 6.6}, "colour_CIELAB": {"L*": 81, "a*": -3, "b*": -1, "C*": 3}, "sunlight_absorbed_by_an_opaque_piece_percent": 40, "daylight_through_a_10_nm_film_percent": 17, "width_of_hyperbolic_range_eV": 0.0, "absorption_of_a_small_sphere_in_water_um2_per_um3": {"400 to 700 nm": 14, "700 to 1350 nm": 5.6}, "mean_interband_ε2_from_800_to_2500_nm": 40}, "structure": {"cell": {"a": 5.355, "c": 26.281}, "sites": [["Y", "3a", 0, 0, 0], ["Y", "3a", 0, 0, 0.1305], ["Y", "3a", 0, 0, 0.5216], ["Pt", "3a", 0, 0, 0.3197], ["Pt", "3a", 0, 0, 0.8201], ["Pt", "9b", 0.1668, 0.8332, 0.4036], ["Pt", "9b", 0.1681, 0.8319, 0.9033], ["Cu", "3a", 0, 0, 0.6479]], "relaxed_in": "r²SCAN", "starting_structure": "a calculated one from the Alexandria database"}, "ground_state": {"method": "r²SCAN", "program": "dft", "energy_above_hull_meV_per_atom": 48, "magnetic_order": "none"}, "notes_on_the_results": {"notes": ["The free electrons' plasma energy is 4.01 eV (4.0 across c and 4.1 along c). The mean ε₁ first rises through zero at 1.57 eV, but with an ε₂ of 20 that is too damped to count as a plasmon. The mean ε has no plasmon up to 24 eV.", "Up to 8 eV, the mean ε₂ of the transitions between bands has a local peak of 27 at 2.2 eV. It is already over 1 at 0.3 eV, the lowest energy that is looked at, so no onset is given.", "At 633 nm, depending on the polarisation, it reflects 52% across c and 57% along c, a contrast of 4 points by the unrounded values.", "The absorption of a small sphere of it in water has no strong, clear peak between 0.5 and 5 eV, but rises to 70 μm² per μm³ by 5 eV. The sphere's plasmon needs ε₁ near −3.5 and a small ε₂.", "From 7.29 eV to 7.48 eV, ε₁ is negative for one polarisation and positive for another, and that is the widest of several such stretches. But to count as hyperbolic it has to be larger in size than ε₂ in both, and no such range is 0.05 eV wide. Within that stretch it comes nearest at 7.40 eV, where ε is −0.37 + 5.1i across c and 0.10 + 4.8i along c."]}, "run_times": {"this_property": ["r²SCAN single point with independent-particle optics (12 atoms, 256 k-points, 218 bands, k·p interpolation between the k-points): 4.5 min on 4 vCPUs (Intel Xeon)."]}}